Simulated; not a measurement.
{"guest": "Ga", "face": "ScSi(010)", "about": "Ga in place of Si, from the face inwards. That bears on whether it gathers at the face of a growing film of ScSi, or is buried in it. The face was cut from the crystal with a = 3.98, b = 9.87, c = 3.66 Å, with Sc outermost.", "method": "Plane-wave PAW DFT in VASP 6.6.1, with its usual datasets at 450 eV. rev-vdW-DF2 made the structures, from the proposals of the learned potential PET-MAD. RPBE, BEEF-vdW and r²SCAN+rVV10 are single points on those, with all lengths scaled to each one's own lattice. The face is an ideal one, in a small cell with no other defect, and energies are electronic unless they say otherwise. The slab is Sc24Si24, 12.5 Å thick with its lowest 16 atoms held, in a cell of 0.58 nm² by 26.1 Å. Its k-mesh is 3×3 for structures and 4×4 shifted for energies, which are extrapolated from a Gaussian smearing of 0.2 eV, and have a dipole correction. The slab's runs have no spin, and each state was tested for a magnet from one start in rev-vdW-DF2. Against rev-vdW-DF2's, lengths are +1.2% in RPBE, +0.1% in BEEF-vdW, +0.2% in r²SCAN+rVV10. The guest is counted from GaH3 less 3/2 H2, in the gas, and the atom that it replaces from solid Si, which needn't be in equilibrium with this compound.", "search": "One Si atom was replaced in each of 3 of its planes. At each site, PET-MAD relaxed 32 starts up to 1.5 Å off the site, and DFT the lowest one or two that stayed within 2.4 Å of it and left the other atoms on theirs. Any structure in which whole planes of the film had slid was set aside, even if lower, since these values are for the unfaulted film. The guest may be lower between the atoms, on top of the face, or where a neighbour has filled the site, none of which is sought here, and nor is any barrier.", "known_errors": ["Our check against measurements, mostly quoted ones, had only lone atoms in pure metals, with no halogen and only two on a lattice site. It added the interstitials' zero-point energies. For the deepest H's energy against the enthalpy of solution in the bulk, in 14 cases (H), rev-vdW-DF2 was off by a mean 0.11 eV (24% of their mean size), and by 21% in the changes between them, which met our mark. The first figure is 42% in RPBE, 52% in BEEF-vdW and 23% in r²SCAN+rVV10. For the face's state against the deepest, beside the enthalpy of segregation, in 15 cases (C, S, Si and H), rev-vdW-DF2 was off by a mean 0.29 eV (23% of their mean size), and by 56% in the changes between them, which missed our mark. The first figure is 25% in RPBE, 25% in BEEF-vdW and 30% in r²SCAN+rVV10. Those on a lattice site were off by 0.70 eV (50%) and 0.75 eV (79%), against measurements that we had marked beforehand as weak.", "In random samples, the differences between a case's states and tops moved by a mean 0.01 eV (1% of their mean size) and at most 0.10 eV, in 174 cases, with two more k-points each way in rev-vdW-DF2. Lone atoms' formation energies then moved by a mean 0.01 eV (1% of their mean size) and at most 0.14 eV, in 171 cases. The Bader charges' grid wasn't tested.", "Our DFT code, a second code with its own datasets, differed on the energies between states and tops by a mean 0.02 eV (1% of their mean size) and at most 0.14 eV, in 122 cases, and in r²SCAN+rVV10 by a mean 0.02 eV (1% of their mean size) and at most 0.15 eV, in 122 cases. It didn't repeat the formation energies.", "On lattice sites, a larger slab moved those differences in rev-vdW-DF2 by a mean 0.11 eV (13% of their mean size) and at most 0.53 eV, in 18 cases, and the formation energies by a mean 0.09 eV (5% of their mean size) and at most 0.59 eV, in 20 cases.", "Between the atoms, a larger slab moved those differences in rev-vdW-DF2 by a mean 0.08 eV (4% of their mean size) and at most 0.37 eV, in 9 cases, and the formation energies by a mean 0.05 eV (4% of their mean size) and at most 0.20 eV, in 9 cases.", "With three times the starts, on the same potential, 1 of 119 states and 1 of 15 tops were new or over 0.05 eV lower."], "sites": [{"site_under_the_outermost_atoms_Å": 0.4, "the_guest_lies": "in the site", "formation_energy_eV": {"rev-vdW-DF2": -1.36, "RPBE": -1.03, "BEEF-vdW": -1.19, "r²SCAN+rVV10": -1.48, "range": "0.45 eV, 36% of their mean size", "signs": "agree"}, "energy_over_that_at_5.4_Å_eV": {"rev-vdW-DF2": -0.27, "RPBE": -0.26, "BEEF-vdW": -0.3, "r²SCAN+rVV10": -0.26, "range": "0.04 eV, 15% of their mean size", "signs": "agree"}, "in_rev-vdW-DF2": {"move_off_the_site_Å": 0.14, "height_over_the_clean_face's_outermost_atoms_Å": -0.25, "nearest_neighbours_Å": {"Si": [2.55, 2.55], "Sc": [2.75, 2.75, 2.75, 2.75, 3.1, 3.1]}, "bader_charge_e": -1.07, "largest_move_of_a_film_atom_Å": 0.04, "it_and_its_neighbours_Å": "Ga 0.00 0.00 -0.25; Si 0.00 -1.81 -2.04; Si 0.00 1.81 -2.04; Sc 2.02 1.85 0.01; Sc 2.02 -1.85 0.01; Sc -2.02 1.85 0.01; Sc -2.02 -1.85 0.01; Sc 1.99 0.00 -2.63; Sc -1.99 0.00 -2.63"}}, {"site_under_the_outermost_atoms_Å": 2.1, "the_guest_lies": "in the site", "formation_energy_eV": {"rev-vdW-DF2": -1.18, "RPBE": -0.85, "BEEF-vdW": -0.99, "r²SCAN+rVV10": -1.33, "range": "0.48 eV, 44% of their mean size", "signs": "agree"}, "energy_over_that_at_5.4_Å_eV": {"rev-vdW-DF2": -0.09, "RPBE": -0.09, "BEEF-vdW": -0.1, "r²SCAN+rVV10": -0.1, "range": "0.01 eV, of values near zero", "signs": "agree"}, "in_rev-vdW-DF2": {"move_off_the_site_Å": 0.01, "height_over_the_clean_face's_outermost_atoms_Å": -2.08, "nearest_neighbours_Å": {"Si": [2.52, 2.52], "Sc": [2.76, 2.78, 2.78, 2.78, 2.78, 2.91, 2.91]}, "bader_charge_e": -1.16, "largest_move_of_a_film_atom_Å": 0.03, "it_and_its_neighbours_Å": "Ga 0.00 0.00 -2.08; Si 0.00 1.84 -0.37; Si 0.00 -1.84 -0.36; Sc 0.00 0.00 -4.84; Sc -2.01 -1.85 -2.62; Sc -2.01 1.85 -2.62; Sc 2.01 -1.85 -2.62; Sc 2.01 1.85 -2.62; Sc -2.00 0.00 0.03; Sc 2.00 0.00 0.03"}}, {"site_under_the_outermost_atoms_Å": 5.4, "the_guest_lies": "in the site", "formation_energy_eV": {"rev-vdW-DF2": -1.09, "RPBE": -0.76, "BEEF-vdW": -0.89, "r²SCAN+rVV10": -1.23, "range": "0.47 eV, 47% of their mean size", "signs": "agree"}, "in_rev-vdW-DF2": {"move_off_the_site_Å": 0.05, "height_over_the_clean_face's_outermost_atoms_Å": -5.34, "nearest_neighbours_Å": {"Si": [2.47, 2.47], "Sc": [2.76, 2.78, 2.78, 2.78, 2.78, 2.99, 2.99]}, "bader_charge_e": -1.15, "largest_move_of_a_film_atom_Å": 0.05, "it_and_its_neighbours_Å": "Ga 0.00 0.00 -5.34; Si 0.00 1.83 -6.99; Si 0.00 -1.83 -6.99; Sc 0.00 0.00 -2.57; Sc 2.01 -1.85 -4.81; Sc 2.01 1.85 -4.81; Sc -2.01 1.85 -4.81; Sc -2.01 -1.85 -4.81; Sc 1.99 0.00 -7.57; Sc -1.99 0.00 -7.57"}}], "doubts": ["Some of these results are doubtful; see the notes after them."], "notes_on_the_results": {"doubts": ["The state at 0.4 Å may be a magnet, as its test with spin gave no usable energy.", "The state at 2.1 Å may be a magnet, as its test with spin gave no usable energy."]}, "run_times": ["rev-vdW-DF2 single points on a crystal at several volumes in VASP, 2 runs (2 to 4 atoms): 395 to 665 s each on 16 vCPUs (AMD EPYC).", "RPBE single points on a crystal at several volumes in VASP, 2 runs (2 to 4 atoms): 23 to 237 s each on 16 vCPUs (AMD EPYC).", "BEEF-vdW single points on a crystal at several volumes in VASP, 2 runs (2 to 4 atoms): 395 to 801 s each on 16 vCPUs (AMD EPYC, Intel Xeon).", "r²SCAN+rVV10 single points on a crystal at several volumes in VASP, 2 runs (2 to 4 atoms): 367 to 716 s each on 16 vCPUs (AMD EPYC, Intel Xeon).", "a search with the learned potential PET-MAD, 4 runs (48 atoms): 34 to 42 s each on 16 vCPUs (AMD EPYC).", "rev-vdW-DF2 relaxation of a slab in VASP, with the learned potential PET-MAD choosing the steps, 5 runs (48 atoms): 479 to 771 s each on 16 vCPUs (AMD EPYC, Intel Xeon).", "rev-vdW-DF2 single point on a slab in VASP, with Bader's charges by critic2, 4 runs (48 atoms): 404 to 749 s each on 16 vCPUs (AMD EPYC, Intel Xeon).", "RPBE, BEEF-vdW and r²SCAN+rVV10 single points on a slab in VASP, 4 runs (48 atoms): 1,207 to 2,231 s each on 16 vCPUs (AMD EPYC, Intel Xeon).", "rev-vdW-DF2 test for spin in VASP, 4 runs (48 atoms): 1,075 to 8,652 s each on 16 vCPUs (AMD EPYC, Intel Xeon).", "rev-vdW-DF2 relaxation of a molecule, and its single points in four functionals, in VASP, 2 runs (2 to 4 atoms): 132 to 321 s each on 16 vCPUs (AMD EPYC)."]}